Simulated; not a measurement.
{"material": "amorphous SiO₂/largely crystalline HfO₂ with an oxide layer of 75% Pr and 25% Ba", "family": "dipole layers between amorphous silica and largely crystalline hafnia", "design": {"dopant": "Ba", "codopant": "Pr", "share": 75}, "added_cations_1e14_per_cm2": {"Ba": 1.81, "Pr": 5.44}, "method": "Learned potentials made this structure. NEP89 quenched the two films, and PET-MAD relaxed them, and then, with every mass set to 25 u, melted the middle of the stack at 5000 K, held it at 3200 K for 4.5 ps, cooled it to 1400 K in 9 ps and then to 100 K, and relaxed it. r²SCAN in our DFT code at 500 eV (PAW, Γ point, dipole correction) then relaxed it for up to 12 steps, towards 0.12 eV/Å. Atoms tagged 0 stayed where the potentials put them, and those tagged 2 moved as one body. The undoped stacks' and crystalline oxides' values were calculated beforehand in our DFT code, with the same PAW files. A threshold shift is the vacuum step of a blank, which is the same stack with a layer of HfO₂, less this stack's. The learned potential is poor for open 4f shells, so it melted La in place of Pr, and only the DFT relaxation tells the two apart. There Pr is trivalent, with its 4f electrons held in the core, so their levels are left out of the gap.", "check_against_measurements": "This method missed its check: for six elements, differences between mean shifts were 0.32 V off, where 0.25 was allowed and predicting no change gives 0.44. That supports a large change's direction, and not its size. The other quantities are unchecked. No measured shift was compared for Ba. No measured shift was compared for Pr.", "limits": "There is no silicon channel, gate metal or fixed charge, and the layer was put at the interface by hand. The potentials have no explicit long-range electrostatics. PET-MAD's energies favour large dipoles more than r²SCAN's do, so it probably exaggerates differences between layers. The slab's free faces can set its gap. The melt's height is fixed by an assumed volume for each oxide, which the added thickness mostly repeats.", "note": "This is one small glass. Its step scatters from glass to glass by 0.6 to 1.2 V, depending on the layer, so only the mean of many is a prediction. A state's shares are as our DFT code divides it among the atoms, and another division would give other shares.", "caution": "Some of these results are doubtful; see the notes after them.", "zero_of_the_shifts": "The blank only adds HfO₂ to HfO₂, which should shift nothing, yet its vacuum step lies 0.26 ± 0.05 V from that of the stack with no layer, for an unknown cause. So the zero of these shifts is unsure by about that much, and those from the blank were mostly more negative than the measured ones.", "threshold_shift_of_all_cells_V": {"mean": -0.905, "standard_error": 0.081, "cells": 128, "mean_from_the_stack_with_no_layer": -0.641}, "r2SCAN": {"vacuum_step_hafnia_less_silica_eV": -2.415, "slab_gap_eV": 3.55, "highest_filled_state_shares": {"O": 0.95, "Si": 0.01, "Hf": 0.02, "Pr": 0.02, "Ba": 0.0}, "lowest_empty_state_shares": {"O": 0.4, "Si": 0.0, "Hf": 0.57, "Pr": 0.03, "Ba": 0.0}, "threshold_shift_V": 0.509, "largest_force_left_eV_per_angstrom": 0.106, "dopants": {"Ba": {"effective_coordination_number": 7.18, "oxygen_bond_angstrom": 2.799, "share_of_its_oxygens_on_Si": 0.33, "share_of_its_oxygens_on_Hf": 0.67}, "Pr": {"effective_coordination_number": 4.57, "oxygen_bond_angstrom": 2.367, "share_of_its_oxygens_on_Si": 0.25, "share_of_its_oxygens_on_Hf": 0.71}}, "Si_O_Si_bridges": 43, "oxygens_on_one_Si": 10, "O_O_bonds": 0}, "structure_from_the_learned_potentials": {"cell_angstrom": [10.5, 10.5, 30.0], "elements": "O O O O O Si O Si O O O O Si O Si O Si O Si O O O O Si O Si Si Si O Si O O O Si O Si Si O Si Si O O Si O O Si O Si O O O O O O O Si Si O O O O Si O O O O O O Si O O Si O Hf O O O O Hf Hf O O Hf O O Hf O O Hf O Hf O O O O O Hf O Hf O O O O O O O Hf O O O Hf Hf Hf O O Hf O Hf Hf O O O Hf Hf Hf O O O O O O Hf Hf Hf O O Hf O O O O O O Hf O O Pr Ba Pr O O Ba O Pr O O O Pr O O Pr O Pr", "tags": "0001011101010110011000000001011011100000001011011100110001011111101111011222212112112211212122221211222212212112211212122211112221121112111112121111111111111111111", "positions_angstrom": [[1.98, 3.914, 8.129], [7.871, 2.614, 8.246], [5.545, 5.747, 6.751], [10.341, 7.031, 11.754], [4.013, 0.08, 6.17], [5.876, 1.33, 12.351], [6.232, 5.089, 10.145], [0.162, 5.465, 11.91], [9.98, 6.447, 5.369], [9.546, 0.963, 15.693], [4.756, 4.007, 8.518], [7.162, 0.441, 11.985], [0.583, 4.335, 8.858], [4.038, 8.542, 13.167], [3.924, 7.888, 14.721], [0.914, 9.46, 9.108], [7.845, 2.907, 6.632], [1.672, 0.481, 13.85], [2.074, 10.46, 9.74], [8.814, 4.104, 6.11], [8.344, 1.584, 5.796], [6.611, 7.559, 8.428], [1.002, 4.284, 5.715], [5.262, 9.753, 6.787], [1.362, 9.98, 6.594], [8.335, 0.04, 6.318], [10.143, 5.045, 6.209], [8.693, 0.209, 11.578], [5.351, 8.254, 6.163], [6.653, 6.487, 15.86], [9.598, 8.587, 13.736], [2.798, 0.661, 8.422], [9.328, 4.904, 12.842], [9.142, 7.963, 12.346], [4.592, 0.351, 12.159], [9.176, 7.733, 6.007], [5.084, 4.227, 6.949], [10.095, 8.07, 7.304], [2.203, 3.553, 6.541], [0.196, 9.522, 7.659], [6.27, 3.27, 6.381], [4.989, 9.603, 8.374], [6.732, 3.869, 11.061], [9.394, 0.018, 7.574], [8.966, 0.998, 10.186], [4.661, 5.234, 9.648], [2.123, 1.965, 6.236], [4.223, 9.33, 11.732], [8.833, 9.119, 11.272], [8.239, 3.435, 10.674], [6.756, 10.362, 6.658], [8.835, 9.25, 5.39], [5.377, 8.602, 10.801], [3.413, 8.964, 15.875], [10.26, 2.956, 9.031], [2.582, 0.539, 6.823], [6.294, 7.138, 6.88], [2.97, 9.446, 10.695], [7.734, 7.048, 6.199], [6.714, 4.537, 12.552], [9.307, 3.595, 16.339], [7.829, 5.494, 13.227], [5.931, 5.726, 17.198], [3.699, 4.931, 10.876], [1.532, 1.136, 10.656], [10.331, 5.324, 7.812], [5.796, 2.561, 11.252], [0.5, 4.898, 10.401], [8.829, 2.446, 9.516], [4.058, 7.444, 18.906], [3.7, 4.014, 6.132], [5.301, 8.177, 9.228], [1.583, 3.087, 15.509], [1.843, 7.432, 23.104], [5.34, 0.748, 24.631], [0.092, 1.062, 22.805], [5.339, 3.556, 24.569], [0.199, 2.648, 18.8], [8.843, 2.181, 23.098], [3.764, 8.758, 20.462], [9.676, 0.704, 12.767], [1.84, 0.749, 24.626], [4.625, 4.041, 17.526], [1.3, 7.255, 18.163], [5.344, 8.809, 24.577], [5.343, 7.433, 23.108], [2.05, 4.706, 20.408], [1.568, 0.626, 16.931], [3.593, 10.097, 24.203], [1.925, 7.575, 20.854], [0.094, 10.099, 24.201], [5.326, 10.037, 20.49], [3.592, 1.063, 22.811], [8.843, 5.996, 24.628], [5.338, 5.995, 24.631], [7.096, 8.841, 22.626], [0.044, 10.172, 14.513], [0.092, 6.315, 22.809], [7.185, 9.144, 20.576], [5.451, 7.494, 21.017], [1.841, 5.995, 24.624], [3.592, 6.316, 22.808], [1.839, 3.556, 24.564], [7.092, 6.316, 22.816], [7.264, 5.352, 14.766], [3.586, 3.585, 22.614], [0.09, 4.845, 24.193], [8.155, 0.153, 19.84], [0.092, 8.836, 22.623], [0.039, 9.254, 18.93], [0.177, 3.86, 20.393], [3.588, 4.846, 24.195], [5.341, 2.181, 23.102], [3.181, 2.754, 13.179], [8.828, 7.846, 20.962], [7.094, 10.099, 24.207], [6.914, 8.176, 18.871], [1.841, 2.18, 23.095], [5.97, 6.484, 19.263], [1.845, 8.807, 24.572], [8.841, 3.557, 24.567], [0.087, 3.587, 22.61], [0.283, 2.33, 16.685], [3.486, 3.251, 20.467], [0.069, 7.546, 19.988], [2.882, 5.036, 17.358], [7.09, 3.59, 22.616], [7.092, 1.066, 22.817], [8.844, 8.808, 24.58], [6.4, 2.995, 18.44], [6.47, 0.645, 16.749], [7.09, 4.846, 24.2], [7.076, 3.342, 20.312], [2.636, 6.045, 18.984], [10.206, 5.608, 19.684], [8.847, 0.75, 24.628], [1.884, 9.219, 17.296], [2.935, 9.893, 19.076], [4.499, 4.916, 19.584], [4.893, 3.225, 15.83], [7.248, 5.226, 20.073], [3.601, 8.839, 22.621], [0.467, 8.813, 15.964], [8.843, 7.435, 23.109], [8.931, 2.659, 20.894], [3.655, 2.549, 18.598], [1.086, 2.311, 12.417], [0.593, 5.805, 15.614], [10.452, 0.634, 20.113], [7.839, 7.006, 12.659], [4.368, 6.799, 9.157], [8.429, 9.424, 17.129], [5.334, 2.441, 20.952], [7.326, 2.504, 15.714], [1.344, 4.932, 12.839], [7.938, 7.254, 16.304], [1.758, 2.224, 20.988], [3.483, 1.456, 14.94], [2.957, 6.614, 14.596], [5.941, 1.802, 13.867], [5.204, 0.765, 18.505], [5.446, 7.312, 15.093], [3.76, 4.866, 13.113]]}, "structure_after_r2SCAN": {"cell_angstrom": [10.5, 10.5, 30.0], "elements": "O O O O O Si O Si O O O O Si O Si O Si O Si O O O O Si O Si Si Si O Si O O O Si O Si Si O Si Si O O Si O O Si O Si O O O O O O O Si Si O O O O Si O O O O O O Si O O Si O Hf O O O O Hf Hf O O Hf O O Hf O O Hf O Hf O O O O O Hf O Hf O O O O O O O Hf O O O Hf Hf Hf O O Hf O Hf Hf O O O Hf Hf Hf O O O O O O Hf Hf Hf O O Hf O O O O O O Hf O O Pr Ba Pr O O Ba O Pr O O O Pr O O Pr O Pr", "tags": "0001011101010110011000000001011011100000001011011100110001011111101111011222212112112211212122221211222212212112211212122211112221121112111112121111111111111111111", "positions_angstrom": [[1.98, 3.914, 8.129], [7.871, 2.614, 8.246], [5.545, 5.747, 6.751], [10.508, 7.113, 11.478], [4.013, 0.08, 6.17], [6.015, 1.423, 12.276], [6.297, 5.182, 10.047], [0.326, 5.586, 11.825], [9.98, 6.447, 5.369], [9.923, 1.353, 15.469], [4.756, 4.007, 8.518], [7.304, 0.471, 12.074], [0.583, 4.335, 8.858], [4.206, 8.779, 13.098], [4.159, 8.21, 14.651], [0.914, 9.46, 9.108], [7.845, 2.907, 6.632], [1.959, 0.765, 13.759], [2.072, 10.464, 9.724], [8.814, 4.104, 6.11], [8.344, 1.584, 5.796], [6.611, 7.559, 8.428], [1.002, 4.284, 5.715], [5.262, 9.753, 6.787], [1.362, 9.98, 6.594], [8.335, 0.04, 6.318], [10.143, 5.045, 6.209], [8.812, 0.34, 11.553], [5.351, 8.254, 6.163], [7.009, 6.899, 15.646], [10.149, 8.663, 13.545], [2.798, 0.661, 8.422], [9.495, 5.068, 12.747], [9.457, 8.107, 12.212], [4.722, 0.512, 11.926], [9.176, 7.733, 6.007], [5.084, 4.227, 6.949], [10.095, 8.07, 7.304], [2.203, 3.553, 6.541], [0.196, 9.522, 7.659], [6.27, 3.27, 6.381], [4.989, 9.603, 8.374], [6.84, 4.034, 11.016], [9.394, 0.018, 7.574], [8.901, 1.089, 10.146], [4.698, 5.265, 9.629], [2.123, 1.965, 6.236], [4.329, 9.47, 11.628], [9.064, 9.282, 11.214], [8.354, 3.627, 10.627], [6.756, 10.362, 6.658], [8.835, 9.25, 5.39], [5.44, 8.626, 10.763], [3.749, 9.386, 15.744], [10.26, 2.956, 9.031], [2.582, 0.539, 6.823], [6.294, 7.138, 6.88], [3.017, 9.493, 10.669], [7.734, 7.048, 6.199], [6.866, 4.771, 12.484], [9.664, 4.018, 16.036], [8.027, 5.715, 13.11], [6.458, 6.18, 17.064], [3.831, 5.003, 10.93], [1.517, 1.141, 10.622], [10.331, 5.324, 7.812], [6.013, 2.667, 11.208], [0.652, 4.826, 10.416], [8.82, 2.535, 9.511], [4.634, 7.934, 18.678], [3.7, 4.014, 6.132], [5.305, 8.181, 9.204], [2.02, 3.473, 15.31], [2.425, 7.994, 22.883], [5.923, 1.311, 24.41], [0.675, 1.624, 22.584], [5.922, 4.118, 24.348], [0.645, 3.192, 18.543], [9.426, 2.744, 22.878], [4.324, 9.231, 20.235], [9.84, 0.921, 12.672], [2.423, 1.311, 24.405], [5.209, 4.469, 17.306], [1.757, 7.676, 17.99], [5.926, 9.371, 24.356], [5.926, 7.995, 22.887], [2.573, 5.223, 20.079], [1.931, 1.106, 16.889], [4.176, 10.66, 23.982], [2.502, 8.11, 20.67], [0.676, 10.662, 23.98], [5.901, 10.501, 20.288], [4.174, 1.625, 22.59], [9.425, 6.558, 24.408], [5.92, 6.557, 24.41], [7.679, 9.403, 22.405], [0.32, 10.455, 14.276], [0.674, 6.877, 22.588], [7.768, 9.643, 20.351], [6.019, 7.986, 20.809], [2.423, 6.558, 24.403], [4.174, 6.878, 22.588], [2.421, 4.118, 24.343], [7.674, 6.879, 22.595], [7.529, 5.638, 14.667], [4.168, 4.148, 22.393], [0.672, 5.407, 23.972], [8.701, 0.665, 19.594], [0.674, 9.398, 22.402], [0.614, 9.74, 18.77], [0.711, 4.382, 20.164], [4.171, 5.408, 23.974], [5.923, 2.743, 22.881], [3.486, 2.975, 13.033], [9.401, 8.385, 20.776], [7.676, 10.661, 23.986], [7.522, 8.595, 18.689], [2.423, 2.743, 22.874], [6.519, 6.942, 19.081], [2.428, 9.369, 24.352], [9.423, 4.119, 24.346], [0.67, 4.149, 22.389], [0.64, 2.788, 16.428], [4.043, 3.8, 20.25], [0.644, 8.026, 19.826], [3.513, 5.494, 17.1], [7.673, 4.152, 22.395], [7.675, 1.629, 22.596], [9.426, 9.37, 24.36], [6.954, 3.421, 18.196], [6.89, 1.018, 16.568], [7.673, 5.408, 23.979], [7.655, 3.769, 20.058], [3.219, 6.528, 18.659], [10.642, 6.114, 19.563], [9.429, 1.312, 24.407], [2.238, 9.698, 17.167], [3.508, 10.381, 18.87], [5.037, 5.406, 19.379], [5.318, 3.651, 15.597], [7.779, 5.647, 19.859], [4.183, 9.401, 22.4], [0.793, 9.264, 15.871], [9.426, 7.997, 22.888], [9.513, 3.132, 20.697], [4.189, 3.03, 18.416], [1.429, 2.549, 12.263], [0.6, 6.445, 15.372], [11.032, 1.214, 19.842], [8.109, 7.236, 12.594], [4.353, 6.821, 9.129], [8.856, 9.88, 16.955], [5.9, 2.949, 20.726], [7.677, 2.787, 15.41], [1.51, 5.191, 12.812], [8.297, 7.756, 15.901], [2.309, 2.765, 20.765], [3.8, 1.79, 14.874], [3.128, 6.984, 14.616], [6.052, 1.886, 13.802], [5.688, 1.259, 18.386], [5.688, 7.598, 14.958], [3.869, 5.152, 13.19]]}, "notes_on_the_results": {"known_limit": "Where our DFT code holds a lanthanide's 4f shell in the core, it uses pslibrary's PAW files with an added f projector. That projector was set by agreement with VASP, so a repeat in VASP isn't wholly independent. "}, "run_times": ["melt and quench of 2 cells with the learned potential PET-MAD, 64 runs (163 atoms): 4,009 to 5,451 s each on 4 vCPUs (AMD EPYC).", "r²SCAN relaxation in our DFT code, 128 runs (163 atoms): 138 to 1,197 s each on 16 vCPUs (AMD EPYC, Intel Xeon).", "HSE06 single point in our DFT code, 4 runs (163 atoms): 580 to 788 s each on 16 vCPUs (AMD EPYC)."]}